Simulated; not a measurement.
{"formula": "SrSe", "space_group": "Fm-3m", "property": "the elastic constants, and the bulk, shear and Young's moduli", "method": {"name": "small strains, starting from the crystal as relaxed in LDA", "program": "our DFT code", "run_in": "LDA", "as_run": ["Our DFT code strained the relaxed crystal, in LDA."], "in_general": "The cell is strained slightly along each independent direction, its atoms are relaxed, and the elastic constants are read from the stresses, in the ground state's own method and magnetic order. The moduli are Hill's means for a dense polycrystal at 0 K. They say how a perfect crystal gives at first, and nothing of when it yields or breaks. Our DFT code, VASP or ABINIT gives the forces and stresses, and our own scripts fit the constants to them. Outside our DFT code they also relax the atoms, and they correct VASP's stress for its cutoff."}, "notes": ["Our DFT code strained the relaxed crystal, in LDA."], "structure": {"cell": {"a": 6.123}, "sites": [["Sr", "4a", 0, 0, 0], ["Se", "4b", 0.5, 0.5, 0.5]], "relaxed_in": "LDA", "starting_structure": "a measured one from the Crystallography Open Database"}, "values": {"bulk_modulus_in_GPa": 50, "shear_modulus_in_GPa": 32, "Young's_modulus_in_GPa": 78}, "notes_on_the_results": {"notes": ["Elastic constants in GPa (atoms relaxed under strains of about 1%): C₁₁ = 120, C₁₂ = 15.2, C₄₄ = 22.2.", "A polycrystal, by Hill's mean: bulk modulus 50.0 GPa, shear modulus 31.5 GPa, Young's modulus 78.2 GPa, Poisson's ratio 0.24."]}, "run_times": {"this_calculation": ["Our DFT code, LDA relaxation in a fixed cell for the elastic constants, 2 runs (2 atoms, 7×7×7 k-mesh, 1 step): 1 to 2 s each on 4 vCPUs (Intel Xeon)."]}}